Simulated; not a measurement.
{"formula": "NiSi", "space_group": "P2_13", "property": "surface energy and work function", "of": {"face": "(1 1 0)", "termination": "Si, with NiSi at 0.61 Å beneath it as cut"}, "method": {"name": "r²SCAN on a slab", "program": "dft", "known_error": "In our r²SCAN tests, work functions were 0.2 eV too low on average and up to 0.7 (37 faces of 16 crystals), and five elements' mean surface energies within 21% of measurement; compounds' are untested."}, "notes": ["The slab has no spin, so any moment that Ni would take up at the face is left out.", "The surface stress is rough: in our test on one face of a metal, it went from 0.8 to 1.9 N/m with the mesh and the thickness.", "The cut breaks 35.5 Ni–Si (2.33 to 2.42 Å) and 14.2 Ni–Ni (2.75 Å) bonds per nm², for the two new faces together.", "The slab is bare and stoichiometric. A learned potential (PET-OMat) chose its cut and starting positions, from which r²SCAN relaxed it. A reconstruction may have been missed, and no other thickness was tried.", "The remaining notes are on the crystal's structure and ground state.", "The measured crystal that matches it was made under high pressure, and may be only metastable at normal pressure.", "A real form can lie above another if it is made at high pressure or temperature. DFT can also misrank two forms, as r²SCAN puts rutile above anatase, and hcp Co above bcc."], "structure": {"cell": {"a": 4.464}, "sites": [["Ni", "4a", 0.1013, 0.1013, 0.1013], ["Si", "4a", 0.4031, 0.4031, 0.4031]], "relaxed_in": "r²SCAN", "starting_structure": "a measured one from the Crystallography Open Database", "slab": {"atoms": 32, "thickness_A": 12.6, "surface_cell": {"a": 4.46, "b": 6.31, "gamma": 90.0}}}, "values": {"surface_energy_J_per_m2": 1.03, "work_function_eV": 4.83, "tensile_surface_stress_averaged_over_directions_N_per_m": 3.6, "outer_atoms_move_out_from_slab_middle_A": {"Si": -0.03}}, "measured": ["Measured on NiSi (Pnma): work function 4.84 eV.", "Measured on NiSi (Pnma): work function 4.7 eV.", "Measured on NiSi (Pnma): work function 4.82 eV."], "ground_state": {"method": "r²SCAN", "program": "dft", "energy_above_hull_meV_per_atom": 108, "magnetic_order": "none"}, "notes_on_the_results": {"notes": ["The remaining notes are on the crystal's structure and ground state.", "The crystal lies 108 meV per atom above another structure of this formula, a measured one (COD 2300558) in space group Pnma."]}, "run_times": {"this_property": ["The learned potential PET-OMat, first guess at the structure, which DFT may not use (8 atoms): 9 s on 4 vCPUs (AMD EPYC).", "The learned potential PET-OMat, screening and relaxations of candidate slabs, 3 runs (at most 112 atoms): from 48 s (1 face) to 2.8 min (8 faces) on 16 vCPUs, summing to 4.5 min.", "r²SCAN relaxation in a fixed cell, 3 runs (cell with vacuum): from 23 s (32 atoms, 36 k-points, 5 steps) to 61 s (32 atoms, 54 k-points, 5 steps) on 16 vCPUs (AMD EPYC), summing to 2.0 min.", "r²SCAN single point, 3 runs (cell with vacuum): from 32 s (32 atoms, 81 k-points) to 67 s (32 atoms, 117 k-points) on 16 vCPUs (AMD EPYC), summing to 2.3 min.", "r²SCAN single point, 3 runs (8 atoms): from 49 s (2,535 k-points) to 2.0 min (2,106 k-points) on 4 vCPUs (AMD EPYC), summing to 4.2 min.", "Together these used 2.6 vCPU-hours.", "These runs were for 3 cuts of its faces together."]}}